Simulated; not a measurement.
{"formula": "Sr2MgMoO6", "space_group": "I4/m", "property": "point defect", "of": {"defect": "Pr on Sr's site"}, "method": {"name": "HSE06 supercell at one k-point, with the atoms held where r²SCAN left them after a search in PBEsol, and corrected for its size, with the 4f electrons of Pr held in the core, as many as Pr³⁺ has", "program": "VASP 6.6.1, with our DFT code for the band gap and the permittivities, and pydefect 0.10.1 for the correction", "known_error": "This sort of defect wasn't checked systematically, but donors' levels deeper than 0.1 eV were 0.3 eV from measured ones on average, and anion vacancies' 0.5 eV; any level at which the 4f shell of Pr gains or loses an electron is missing, and so is any charge that needs one."}, "notes": ["Charges from +1 to −1 were calculated, in a supercell of 60 atoms whose images lie 9.6 Å apart. There, at one mean-value k-point, away from Γ, VASP relaxed ten defect structures with PBEsol, and then, with r²SCAN, the best at each charge that the defect held. A relaxation stops, often at its first step in the second functional, once it is predicted to gain under 4 meV more in the first or 8 meV in the second, and that gain is counted. One that runs out of steps may have up to 50 meV left. The size correction (after Kumagai and Oba) uses a static permittivity of 21 to 25 by axis.", "Only the nearest neighbours are listed, so longer bonds may be left out.", "In such a compound of Mo, HSE06's gap may be too wide as well as too narrow, and the levels' depths err with it.", "The remaining notes are on the crystal's structure and ground state.", "A measured crystal that otherwise matches it is reported with a distortion to a lower symmetry, which the calculated one lacks.", "The gap in r²SCAN is typically 20 to 30% too narrow, by our tests."], "caution": "Some of these results are doubtful; see the notes after them.", "structure": {"cell": {"a": 5.559, "c": 7.959}, "sites": [["Sr", "4d", 0, 0.5, 0.25], ["Mg", "2a", 0, 0, 0], ["Mo", "2b", 0, 0, 0.5], ["O", "4e", 0, 0, 0.259], ["O", "8h", 0.2239, 0.2946, 0]], "relaxed_in": "r²SCAN", "starting_structure": "a measured one from the Crystallography Open Database"}, "values": {"host_band_gap_eV": 3.54, "stable_charges": [1, 0], "further_charges_may_be_stable": true, "transition_levels": [{"charges": "+1/0", "above_valence_band_eV": 3.17, "below_conduction_band_eV": 0.37}]}, "ground_state": {"method": "r²SCAN", "program": "our DFT code", "energy_above_hull_meV_per_atom": 0, "magnetic_order": "none"}, "notes_on_the_results": {"notes": ["VASP then ran HSE06 on two of the defect's structures and on the perfect cell, with the atoms held. Those are the states that were stable in r²SCAN or might become so, and the hybrid hasn't tested any other charge. The valence-band top is the perfect cell's highest level, moved by r²SCAN's step from its k-point to the true top, and the gap of 3.5 eV is HSE06's by our DFT code.", "As the Fermi level rises through the gap, the defect's charge goes from +1 to 0. (+1/0) lies 3.17 eV above the valence-band top and 0.37 eV below the conduction-band bottom. No negative state was found to be stable in the gap (but no starting structure put a second electron into the first one's distortion).", "Counting from the valence-band top, the study from r²SCAN's energies, in the same gap, has (+1/0) at 2.94 eV. That study's energy at a charge of 0 isn't plain r²SCAN's, whose self-interaction tends to spread a carrier. The trapped electron's energy is taken from its orbital, as calculated in the same structure without that carrier.", "At a charge of +1, it has 12 O at 2.50 to 3.04 Å, where Sr had 12 O at 2.61 to 3.00 Å. At a charge of 0, with one unpaired electron and 79% of the atoms' spin on one Mo, it has 12 O at 2.48 to 3.07 Å, where Sr had 12 O at 2.61 to 3.00 Å.", "With self-interaction taken out, the study in r²SCAN traps an electron 0.60 eV from the conduction-band bottom, at a charge of 0. Methods can differ by half an eV or more on such a carrier, even on one structure.", "The 4f electrons of Pr are held in the core, so any band edge, level or trapping that they would bring is left out. At a charge of −1 the extra electrons spread widely from each of the search's usual starting structures that settled in PBEsol, whose conduction band lies too low. So four distorted starting structures were relaxed again at a k-point where that band lies 0.07 eV higher. None gave a settled structure with those electrons localised in the gap. A DX centre isn't ruled out.", "The remaining notes are on the crystal's structure and ground state.", "The crystal's relaxation began in space group P-1 with 10 atoms in the primitive cell, and ended within 0.03 Å of the higher symmetry of space group I4/m."]}, "run_times": {"this_property": ["Our DFT code, r²SCAN single point (10 atoms, 4×4×4 k-mesh): 7 s on 4 vCPUs (AMD EPYC).", "Our DFT code, r²SCAN single point (10 atoms, 7×7×7 k-mesh): 10 s on 16 vCPUs (AMD EPYC).", "Our DFT code, HSE06 single point with band energies (10 atoms, 4×4×4 k-mesh, bands at 1 k-point): 35 s on 16 vCPUs (AMD EPYC).", "Our DFT code, r²SCAN single point with band energies (10 atoms, 210 k-points, bands at 4 k-points): 16 s on 4 vCPUs (AMD EPYC).", "Our DFT code, r²SCAN DFPT Γ-point phonons, permittivity and Born charges with their ground state (10 atoms, 5×5×5 k-mesh, further k-points of its own for the field's response): 34 s on 16 vCPUs (AMD EPYC).", "pydefect, finite-size charge corrections, 16 runs: 2 to 3 s each on 4 vCPUs (AMD EPYC), summing to 38 s.", "Its runs, timed or not, include those on the perfect crystal, and the semilocal search for the defect's structures."]}}